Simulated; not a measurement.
{"formula": "ZnAl2S4", "space_group": "Fd-3m", "property": "refractive index and optical absorption", "method": {"name": "r²SCAN by independent particles, moved to HSE06's gap, without excitons, local fields, phonons or spin–orbit coupling", "program": "dft", "known_error": "In our tests on 54 crystals with direct gaps over 1.2 eV, it missed the refractive index measured below the gap by 3% on average, while Abbe numbers were about a quarter too high, and absorption near the edge was often only half the measured."}, "notes": ["The onsets share the error of HSE06's gap. In our tests on 150 semiconductors to which it gave 1 to 4 eV, HSE06 missed the measured gap by 0.3 eV on average, and was up to about 1 eV too narrow in ionic ones.", "The remaining notes are on the crystal's structure and ground state.", "The gap in r²SCAN is typically 20 to 30% too narrow, by our tests."], "structure": {"origin_choice": 2, "cell": {"a": 10.016}, "sites": [["Zn", "8a", 0.125, 0.125, 0.125], ["Al", "16d", 0.5, 0.5, 0.5], ["S", "32e", 0.2593, 0.2593, 0.2593]], "relaxed_in": "r²SCAN", "starting_structure": "a measured one from the Crystallography Open Database"}, "values": {"refractive_index_at_long_wavelengths": 2.4, "electronic_permittivity": 5.74, "refractive_index_at_589_nm": 2.48, "abbe_number": 23, "onset_of_direct_absorption_at_1_per_μm_eV": 3.65, "onset_above_band_gap_eV": 0.21, "onset_of_direct_absorption_at_10_per_μm_eV": 5.0, "direct_absorption_at_589_nm_per_μm": 0, "efficiency_of_an_ideal_solar_cell_0.5_μm_thick_by_direct_absorption_percent": 0.8}, "ground_state": {"method": "r²SCAN", "program": "dft", "energy_above_hull_meV_per_atom": 0, "magnetic_order": "none"}, "notes_on_the_results": {"notes": ["Every transition is moved up by 0.53 eV, which makes the least direct gap 3.46 eV, as in HSE06. The band gap in HSE06 is 3.43 eV, and without phonons nothing is absorbed between the two.", "The transition across r²SCAN's least direct gap, at Γ, is weak: its Kane energy 2|p|²/m is 0.15 eV, as a mean over polarisations. Several states lie at each end, and the Kane energy is summed over those at one end. The first transition at that point whose mean Kane energy is 1 eV or more lies 0.17 eV higher.", "Up to 10 eV, the mean ε₂, smoothed, has peaks of 14 at 7.4 eV and 11 at 8.4 eV."]}, "run_times": {"this_property": ["HSE06 single point with band energies (14 atoms, 4×4×4 k-mesh, bands at 1 k-point): 22 s on 16 vCPUs (AMD EPYC).", "r²SCAN single point with independent-particle optics, 2 runs (14 atoms, 4×4×4 k-mesh): 6 s (1 k-point for the optics, 25 empty bands) and 28 s (51 empty bands) on 4 vCPUs (AMD EPYC).", "Together these used 8.1 vCPU-minutes."]}}